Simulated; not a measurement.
{"formula": "SnH2F4", "space_group": "Cc", "property": "one free layer's structure and bands, and the energy to peel it off the crystal", "method": {"name": "r²SCAN+rVV10, with HSE06 for the gap that is marked so", "program": "dft", "known_error": "In our tests its exfoliation energies lay within the wide scatter of measurements for three crystals and 35% under the one measurement for a fourth, the gaps of 11 monolayers were on average a fifth narrower than tunnelling spectra give on a substrate (which itself narrows them), and the ionisation energies of three dichalcogenides were within 0.15 eV of the usual values on a substrate, so that with the narrow gaps their affinities came out 0.4 to 0.6 eV too large, while wide-gap BN's ionisation energy was 1.5 eV too small. Those tests were all without HSE06."}, "notes": ["Energies are for each Å² that the layer has in the crystal.", "The layers touch through hydrogen atoms and may be held by hydrogen bonds, which hold none of the crystals in our tests.", "Here k is in the reciprocal vectors of the layer's cell.", "The layer's other figures leave out spin–orbit coupling.", "The shortest contact between the crystal's layers is H–F.", "The layer was relaxed with about 14 Å of vacuum between its images, keeping its symmetry, and wasn't tested for distortions or unstable vibrations.", "The space group and the ground state are the bulk crystal's, as are the sizes of the errors in the later notes, though their warnings about the method hold for the layer too.", "The remaining notes are on the crystal's structure and ground state.", "The gap of a halide in r²SCAN+rVV10 is typically 25 to 35% too narrow, by our tests."], "caution": "Some of these results are doubtful; see the notes after them.", "structure": {"free_layer": {"layer_group_in_its_standard_setting": "p11a", "cell": {"a": 5.013, "b": 6.013, "gamma": 99.9}, "columns": ["element", "x", "y", "height_Å"], "atoms": [["Sn", 0.4812, 0.5252, -1.975], ["Sn", 0.9812, 0.0252, 1.975], ["H", 0.0463, 0.807, -2.112], ["H", 0.921, 0.271, -0.666], ["H", 0.4209, 0.771, 0.666], ["H", 0.5463, 0.307, 2.112], ["F", 0.7911, 0.7946, -2.291], ["F", 0.2549, 0.8218, -2.036], ["F", 0.8958, 0.408, -1.225], ["F", 0.9803, 0.0986, -0.017], ["F", 0.4803, 0.5986, 0.017], ["F", 0.3958, 0.908, 1.225], ["F", 0.7549, 0.3218, 2.036], ["F", 0.2911, 0.2946, 2.291]], "relaxed_in": "r²SCAN+rVV10"}, "bulk_crystal": {"cell": {"a": 5.197, "b": 10.201, "c": 7.037, "beta": 102.17}, "sites": [["Sn", "4a", 0, 0.1407, 0], ["H", "4a", 0.0185, 0.4541, 0.6941], ["H", "4a", 0.4179, 0.2586, 0.8759], ["F", "4a", -0.0275, 0.2778, 0.2142], ["F", "4a", 0.2078, 0.4597, 0.6721], ["F", "4a", 0.2811, -0.0547, 0.7248], ["F", "4a", 0.3714, 0.2766, 0.0083]], "relaxed_in": "r²SCAN+rVV10", "starting_structure": "a calculated one from the Alexandria database"}}, "values": {"exfoliation_energy_meV_per_Å2": null, "exfoliation_energy_without_relaxing_the_layer_meV_per_Å2": 16.6, "layer_band_gap_eV": null, "layer_spacing_in_the_crystal_Å": 5.1, "shortest_contact_between_layers_Å": 2.75}, "ground_state": {"method": "r²SCAN+rVV10", "program": "dft", "energy_above_hull_meV_per_atom": 44, "magnetic_order": "none"}, "notes_on_the_results": {"notes": ["The state of the free layer is in doubt, since its cell was still changing at our limit on its steps. So the relaxed layer's figures are unreliable, and none is given as a value. Its structure is given as its runs left it.", "The layer changes its shape when it's freed, with atoms moving by up to 1.6 Å.", "Where the edges lie is less sure than the gap, since other valleys may come close.", "In HSE06, by the DFT code, at the same positions and without spin–orbit coupling, the layer's gap is 6.07 eV, indirect by 0.29 eV. The crystal's gap in HSE06 is 5.71 eV.", "In the DFT code's r²SCAN+rVV10, the layer's gap is 5.35 eV with spin–orbit coupling and 5.39 eV without.", "The remaining notes are on the crystal's structure and ground state.", "The crystal's relaxation moved far from the starting structure.", "Started from a learned potential's guess instead, DFT relaxes the crystal into another form, with space group Cc and 12.37 Å³ per atom, which is 24 meV per atom lower, and which the energy above the hull doesn't count."]}, "run_times": {"this_property": ["r²SCAN+rVV10 single point, 7 runs (14 atoms): from 18 s (12 k-points, cell with vacuum) to 41 s (120 k-points) on 4 vCPUs (Intel Xeon), summing to 3.6 min.", "r²SCAN+rVV10 single point, 2 runs (14 atoms, 120 k-points): 6 to 8 s each on 16 vCPUs.", "r²SCAN+rVV10 relaxation in a fixed cell, 13 runs (14 atoms): from 12 s to 32 s (both of those: 20 k-points, cell with vacuum, 8 steps) on 16 vCPUs, summing to 4.4 min.", "r²SCAN+rVV10 single point with band energies, 6 runs (14 atoms, 20 k-points, cell with vacuum): from 10 s (bands at 61 k-points) to 32 s (bands at 64 k-points) on 16 vCPUs, summing to 1.8 min.", "HSE06 single point with band energies, 2 runs (14 atoms, bands at 7 k-points): 18 s (30 k-points) and 33 s (12 k-points, cell with vacuum) on 16 vCPUs (Intel Xeon).", "r²SCAN+rVV10+SOC single point with band energies (14 atoms, 12 k-points, bands at 15 k-points, cell with vacuum): 26 s on 16 vCPUs (Intel Xeon).", "Together these used 2.3 vCPU-hours."]}}